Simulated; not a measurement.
{"fragment": "H2", "formula": "H2", "face": "Mo(321)", "about": "Part of a network of reactions for the thermal atomic layer deposition of Mo on itself. The slab was cut from the crystal at rev-vdW-DF2's lattice (a = 3.149 Å), and is 8.2 Å thick, with its lowest 45% of atoms held. It has narrow (110) terraces, between close-packed steps. In rev-vdW-DF2's tests of this slab with Cl, CO and an adatom, a finer k-mesh than the energies' moved an energy of adsorption by up to 0.02 eV (0.9%), a wider cell (where the site was the same) by 0.010 eV (0.5%), and more held layers by 0.007 eV (0.4%), where the percentages are of those energies' mean size.", "method": "Plane-wave PAW DFT. rev-vdW-DF2 made the structures and vibrations, from starts that learned potentials proposed, and r²SCAN+rVV10, optB88-vdW and RPBE are single points on those structures. optB88-vdW is close kin to rev-vdW-DF2, so their agreement shows little, and RPBE has no dispersion, so it binds large fragments too weakly. A star marks what is adsorbed. Each fragment is alone in its cell on a clean face, where a film that grows is crowded and rough. Energies are electronic, with no zero-point energy unless they say so. The slab is Mo66, with its lowest 30 atoms held, in a cell of 1.11 nm² by 22.5 Å, with a dipole correction. Its k-mesh is 2×2 shifted for structures and 3×3 for energies, which are extrapolated from a Gaussian smearing of 0.2 eV. Each energy had a search for lower electronic states. rev-vdW-DF2's also tested for a magnet, and the other methods have spin only where it found one. Free molecules and solids were relaxed in rev-vdW-DF2 too, in cells and meshes of their own, and each method has one cutoff for them and the slab. Atoms count as bonded within 1.22 times the sum of their covalent radii plus 0.1 Å, and hollows of different stacking aren't told apart. Wavenumbers are with the slab held still, so by the reduced mass the stretch of a bond to one of its atoms is too low, by up to about half where that atom is much the lighter.", "search": "The learned potential PET-MAD relaxed 40 starts, which were made by bringing the free molecule down onto the face, and as that could put its centre on the slab, 24 more that were docked. It then tried 16 changes to the lowest. Another learned potential relaxed 48 more starts. DFT relaxed 5 of the proposed structures.", "known_errors": ["Against 9 binding energies of H, O and small molecules on Ru, Rh and Ir, derived from measurements, the mean absolute error was 0.33 eV (29% of the mean size) in rev-vdW-DF2, 0.49 (43%) in r²SCAN+rVV10, 0.33 (29%) in optB88-vdW and 0.29 (25%) in RPBE. In rev-vdW-DF2, all of them were too strong. RPBE's error is mostly that of NH₃ and two alkanes, which it binds too weakly or not at all. In rev-vdW-DF2, 7 differences between them of over 0.2 eV (0.61 on average) were 25% off, and 100% had the right sign. So rev-vdW-DF2 missed our pass mark (0.2 eV and 25%, with differences under 50% off and 85% right in sign). Trends between faces are barely tested. No measured case had a halogen, a precursor or a large ligand, or was on Mo or a compound.", "A random 75 early fragments were searched again, about three times as hard and from another seed. In rev-vdW-DF2 that found a state over 0.1 eV lower (3% of a mean formation energy) in 6 of them, by at most 0.8 eV. The larger ones among them had had about 50 to 65 starts on PET-MAD, where later ones have 112."], "first_starts_that_became_something_else_on_PET-MAD": {"2 H*": 8}, "adsorption_energy_eV": {"reaction": "H2(g) → H2*", "rev-vdW-DF2": -0.44, "r²SCAN+rVV10": -0.57, "optB88-vdW": -0.41, "RPBE": -0.27, "range": "0.30 eV, 71% of their mean size (0.16 eV without RPBE)", "signs": "agree"}, "desorption": {"about": "Whole, by detailed balance with an ideal gas, assuming that every collision sticks with no barrier, on 15 sites a nm². It may react sooner. The adsorbate's atoms vibrate harmonically on a rigid slab, with imaginary modes and those under 50 cm⁻¹ raised to that, which understates the entropy of what is loosely bound.", "°C": [200, 300, 400], "rev-vdW-DF2_zero_point_change_on_adsorbing_eV": 0.09, "free_energy_of_adsorption_at_10_Pa_eV": {"rev-vdW-DF2": [0.52, 0.71, 0.91], "r²SCAN+rVV10": [0.39, 0.59, 0.78], "optB88-vdW": [0.55, 0.75, 0.95], "RPBE": [0.69, 0.88, 1.08]}, "log10_rate_constant_per_s": {"rev-vdW-DF2": [10.3, 11.0, 11.5], "r²SCAN+rVV10": [8.9, 9.9, 10.5], "optB88-vdW": [10.6, 11.3, 11.8], "RPBE": [12.1, 12.5, 12.8], "range": [3.2, 2.6, 2.3], "range_without_RPBE": [1.7, 1.4, 1.3]}}, "in_rev-vdW-DF2": {"bonded": "H to 1 Mo (×2)", "bonds_to_the_slab_Å": {"H1–Mo(s)": [1.91], "H2–Mo(s)": [1.91]}, "own_bonds_Å": {"H1–H2": 0.88}, "bader_charge_e": -0.19, "bader_charges_e": {"H1": -0.1, "H2": -0.1}, "work_function_eV": {"clean": 4.45, "with_it": 4.42}, "d_band_centre_of_the_bonded_atoms_when_clean_eV": -0.15, "largest_move_of_a_slab_atom_Å": 0.08, "wavenumbers_cm-1": "185 279 586 816 1493 2406", "poses_and_their_eV_above_it_on_the_structures_mesh": [["H to 1 Mo (×2)", 0.0], ["H to 1 Mo (×2)", 0.08]], "structure_Å": "H1 0.00 0.00 1.94; H2 -0.64 0.56 1.72; Mo(s) -0.16 -0.24 0.05"}, "run_times": ["a search for a fragment's poses with the learned potential PET-MAD (68 atoms): 191 s on 16 vCPUs (AMD EPYC).", "relaxations with a learned potential, and not DFT (68 atoms): 4 s on one shared H100.", "rev-vdW-DF2 relaxation of a slab, 6 runs (66 to 68 atoms): 29 to 131 s each on 16 vCPUs (AMD EPYC).", "rev-vdW-DF2 single point on a slab, with a search for lower electronic states, 3 runs (66 to 68 atoms): 15 to 415 s each on 16 vCPUs (AMD EPYC).", "r²SCAN+rVV10 single point on a slab, with a search for lower electronic states, 2 runs (66 to 68 atoms): 109 to 166 s each on 16 vCPUs (AMD EPYC).", "optB88-vdW single point on a slab, with a search for lower electronic states, 2 runs (66 to 68 atoms): 31 to 61 s each on 16 vCPUs (AMD EPYC).", "RPBE single point on a slab, with a search for lower electronic states, 2 runs (66 to 68 atoms): 29 to 56 s each on 16 vCPUs (AMD EPYC).", "rev-vdW-DF2 force constants of an adsorbate by finite differences in the DFT code (68 atoms): 233 s on 16 vCPUs (AMD EPYC)."]}